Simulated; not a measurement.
{"formula": "Cu2FeGeS4", "space_group": "I-42m", "property": "infrared spectrum", "method": {"name": "r²SCAN, from the harmonic vibrations at Γ and the Born charges, with those charges from Berry phases, and with the electronic permittivity in PBEsol+U (U = 3.5 eV on Fe)", "program": "dft", "known_error": "In our tests of r²SCAN on 200 measured infrared and Raman lines of 41 crystals, half of the frequencies were within 1.6% and nine in ten within 7%, soft ones worst, but no intensity was compared with a measurement; none of those tests was on a magnet."}, "notes": ["By symmetry, the optical modes are 2A1 + 2B1, seen in Raman spectra alone; 4B2 + 6E, seen in both Raman and infrared spectra; and A2, seen in neither.", "Only a few kinds of bond are examined in naming a mode's motion, so it may also stretch others.", "The magnetic order has less symmetry than the atoms, and the modes are averaged over its domains, so any splitting that it causes is left out.", "The lines are at their harmonic, transverse frequencies. Stability away from Γ wasn't calculated. Intensities are areas, averaged over directions and for a mole of the formula as it's written. A relative one has the largest as 100, and is null where symmetry forbids the line. Brackets give the direction of the field that is absorbed. Only the main shares of the kinetic energy are given.", "The remaining notes are on the crystal's structure and ground state.", "r²SCAN can choose the wrong magnetic order, or give one to a crystal that really has none."], "caution": "Some of these results are doubtful; see the notes after them.", "structure": {"cell": {"a": 5.313, "c": 10.437}, "sites": [["Cu", "4d", 0, 0.5, 0.25], ["Fe", "2a", 0, 0, 0], ["Ge", "2b", 0, 0, 0.5], ["S", "8i", 0.2452, 0.2452, 0.3741]], "relaxed_in": "r²SCAN", "starting_structure": "a measured one from the Crystallography Open Database"}, "values": {"infrared_active_lines": 10, "strongest_line_cm-1": 356, "its_intensity_km_per_mol": 505, "total_intensity_km_per_mol": 1274, "highest_polar_longitudinal_frequency_cm-1": 370, "lines": [{"frequency_cm-1": 91, "symmetry": "E (⊥ c)", "relative_intensity": 0, "raman_active": true, "kinetic_energy": "Cu 47%, Fe 25%, S 19%"}, {"frequency_cm-1": 92, "symmetry": "B1", "relative_intensity": null, "raman_active": true, "kinetic_energy": "Cu 90%"}, {"frequency_cm-1": 113, "symmetry": "E (⊥ c)", "relative_intensity": 0, "raman_active": true, "kinetic_energy": "Cu 74%"}, {"frequency_cm-1": 116, "symmetry": "B2 (∥ c)", "relative_intensity": 0, "raman_active": true, "kinetic_energy": "Fe 50%, Ge 29%, S 19%"}, {"frequency_cm-1": 170, "symmetry": "B2 (∥ c)", "relative_intensity": 0, "raman_active": true, "kinetic_energy": "Cu 65%, Ge 18%", "motion": "stretches Cu–S"}, {"frequency_cm-1": 190, "symmetry": "E (⊥ c)", "relative_intensity": 0, "raman_active": true, "kinetic_energy": "Fe 35%, Ge 28%, Cu 24%"}, {"frequency_cm-1": 265, "symmetry": "E (⊥ c)", "relative_intensity": 48, "raman_active": true, "kinetic_energy": "S 76%, Cu 19%", "motion": "stretches Cu–S"}, {"frequency_cm-1": 291, "symmetry": "A1", "relative_intensity": null, "raman_active": true, "kinetic_energy": "S 100%"}, {"frequency_cm-1": 294, "symmetry": "A2", "relative_intensity": null, "raman_active": false, "kinetic_energy": "S 100%", "motion": "stretches Cu–S"}, {"frequency_cm-1": 305, "symmetry": "E (⊥ c)", "relative_intensity": 34, "raman_active": true, "kinetic_energy": "S 74%, Fe 23%"}, {"frequency_cm-1": 320, "symmetry": "B1", "relative_intensity": null, "raman_active": true, "kinetic_energy": "S 90%", "motion": "stretches Cu–S"}, {"frequency_cm-1": 321, "symmetry": "B2 (∥ c)", "relative_intensity": 31, "raman_active": true, "kinetic_energy": "S 65%, Fe 30%"}, {"frequency_cm-1": 329, "symmetry": "A1", "relative_intensity": null, "raman_active": true, "kinetic_energy": "S 100%"}, {"frequency_cm-1": 356, "symmetry": "E (⊥ c)", "relative_intensity": 100, "raman_active": true, "kinetic_energy": "S 73%, Ge 27%", "motion": "stretches Ge–S"}, {"frequency_cm-1": 360, "symmetry": "B2 (∥ c)", "relative_intensity": 39, "raman_active": true, "kinetic_energy": "S 70%, Ge 29%", "motion": "stretches Ge–S"}]}, "ground_state": {"method": "r²SCAN", "program": "dft", "energy_above_hull_meV_per_atom": 0, "magnetic_order": "antiferromagnetic"}, "notes_on_the_results": {"notes": ["HSE06 gave no electronic permittivity. The response to a field didn't converge with the k-points of our usual mesh, and no finer one was run. So PBEsol stood in for HSE06, with a U of 3.5 eV on Fe. In our tests PBEsol+U's value was 8 to 34% above HSE06's in seven magnets, and 81% in one with a narrow gap, so it doesn't compare well with another crystal's in HSE06.", "The Born charges, as means over directions and each element's atoms, are 0.59 for Cu, 1.58 for Fe, 2.77 for Ge and −1.38 for S. A line's dipole needn't follow from the mean Born charges, since their principal values run from −2.08 to −0.85 for S.", "The remaining notes are on the crystal's structure and ground state.", "Without a U, the gap in r²SCAN of a compound with moments on an open d shell can be several times too narrow."]}, "run_times": {"this_property": ["r²SCAN finite-difference Γ-point phonons with their ground state (16 atoms, 98 k-points, spin-polarised): 30 min on 16 vCPUs (AMD EPYC).", "r²SCAN single point with Berry-phase polarisation, 25 runs (16 atoms, 7×7×7 k-mesh, spin-polarised): 4.8 to 8.6 min each on 16 vCPUs (AMD EPYC), summing to 3.1 h.", "HSE06 single point (16 atoms, 30 k-points, spin-polarised): 61 s on 16 vCPUs (AMD EPYC).", "HSE06 DFPT permittivity and Born charges with their ground state (16 atoms, 30 k-points, spin-polarised): 55 min on 32 vCPUs (AMD EPYC).", "PBEsol+U single point, 4 runs (16 atoms, spin-polarised): from 10 s (25 k-points, light settings) to 22 s (30 k-points) on 4 vCPUs (AMD EPYC), summing to 62 s.", "PBEsol+U single point (16 atoms, 144 k-points, spin-polarised): 18 s on 16 vCPUs (AMD EPYC).", "PBEsol+U search for the lowest filling of the orbitals, 2 runs (16 atoms, 15 k-points, spin-polarised, light settings): 25 to 31 s each on 4 vCPUs (AMD EPYC).", "PBEsol+U single point with band energies, 2 runs (16 atoms, 144 k-points, spin-polarised): 31 s (bands at 20 k-points) and 39 s (bands at 142 k-points) on 16 vCPUs.", "PBEsol+U DFPT permittivity and Born charges with their ground state (16 atoms, 98 k-points, 840-point k-mesh for the field's response in a reduced basis, spin-polarised): 25 min on 32 vCPUs (Intel Xeon).", "Together these used 101 vCPU-hours."]}}